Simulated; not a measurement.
{"formula": "CsSiHTeSe", "space_group": "Cm", "property": "effective masses", "method": {"name": "r²SCAN+rVV10 without spin–orbit coupling or phonons, as the bare bands' conductivity masses, averaged over each edge's carriers at 300 K", "program": "The DFT code and BoltzTraP2 26.3.1", "known_error": "In our tests against HSE06 with spin–orbit coupling, r²SCAN's mean masses were 8% off for the electrons of 12 semiconductors and 13% off for the holes of nine, which were mostly too light."}, "notes": ["A carrier's mass is the harmonic mean over directions.", "The distance to the next band is the least at one k-point, among the states within 0.1 eV of the edge.", "Spin–orbit coupling on its heavy atoms can change the masses markedly.", "Coordinates of k are in the reciprocal axes of the conventional cell.", "The remaining notes are on the crystal's structure and ground state.", "The gap in r²SCAN+rVV10 is typically 20 to 30% too narrow, by our tests."], "caution": "Some of these results are doubtful; see the notes after them.", "values": {"electron_mass_mₑ": 0.3, "electron_masses_by_direction_mₑ": {"along b": 0.12, "at 4° from c": 0.87, "at 4° from the normal to the bc plane": 12}, "electron_density_of_states_mass_mₑ": 1.2, "effective_density_of_conduction_states_at_300_K_per_cm3": 3.4e+19, "conduction_bottom_at": "near k = (0.74, 0, −0.52)", "distance_to_the_next_conduction_band_eV": 2.11, "hole_mass_mₑ": 1.0, "hole_masses_by_direction_mₑ": {"along b": 0.39, "at 10° from the normal to the ab plane": 4.3, "at 10° from a": 12}, "hole_density_of_states_mass_mₑ": 2.4, "effective_density_of_valence_states_at_300_K_per_cm3": 9.5e+19, "valence_top_at": "zone-boundary point k = (1, 0, 0)", "distance_to_the_next_valence_band_eV": 0.77}, "structure": {"cell": {"a": 15.603, "b": 4.009, "c": 5.347, "beta": 114.53}, "sites": [["Cs", "2a", 0, 0, 0], ["Si", "2a", 0.2682, 0, 0.1485], ["H", "2a", 0.2099, 0, 0.3101], ["Te", "2a", 0.7043, 0, 0.814], ["Se", "2a", 0.4188, 0, 0.4031]], "relaxed_in": "r²SCAN+rVV10", "starting_structure": "a calculated one from the Alexandria database"}, "ground_state": {"method": "r²SCAN+rVV10", "program": "dft", "energy_above_hull_meV_per_atom": 44, "magnetic_order": "none"}, "notes_on_the_results": {"notes": ["HSE06 puts the conduction bottom at zone-boundary point k = (1, 0, −0.5), so the electrons' masses may differ from these.", "The remaining notes are on the crystal's structure and ground state.", "The crystal's relaxation moved far from the starting structure."]}, "run_times": {"this_property": ["r²SCAN+rVV10 single point with band energies, 2 runs (5 atoms, 72 k-points): 12 s (bands at 1 k-point) and 36 s (bands at 112 k-points) on 4 vCPUs (Intel Xeon).", "r²SCAN+rVV10 single point with band energies, 4 runs (5 atoms, 72 k-points): from 4 s (bands at 320 k-points) to 11 s (bands at 249 k-points) on 16 vCPUs, summing to 31 s.", "BoltzTraP2, band interpolation and Boltzmann transport (5 atoms, 2 bands, 567 irreducible k-points): 6 s on 4 vCPUs (Intel Xeon).", "Together these used 12 vCPU-minutes."]}}